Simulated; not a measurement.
{"formula": "C10H14N4O2", "space_group": "Cc", "property": "relaxed structure and formation energy", "method": {"name": "r²SCAN+rVV10", "program": "dft", "known_error": "On molecular and organic crystals with hydrogen in our tests, none with a Hubbard U, it put 14 formation energies 0.1 eV per atom below their measured enthalpies, and made volumes 5% too small, on average. Its competing phases and elements may have used any of our builds. Put on one zero, their energies agreed within 0.13 meV per atom in nine of ten, but about one magnetic run in fifty ended in another state."}, "notes": ["The hull is built from a list of measured and predicted phases of these elements, in the same method. Most of those were relaxed by a learned potential and then loosely by DFT, which in a few left the potential's cell as it was.", "The formation energy leaves out zero-point energy, which matters with so much hydrogen, and in our tests those of compounds rich in N–H bonds lay 0.06 to 0.19 eV per atom below their measured enthalpies.", "The cohesive energy is relative to free atoms, and not to free molecules.", "An organic compound can lie far above the hull and still keep, since its bonds change only over high barriers.", "The groups are judged by their atoms' distances, and leave out bonds to metals.", "A label such as C1 counts that element's sites, in the structure's order.", "The formation energy is relative to graphite, H₂ molecules, O₂ molecules and N₂ molecules.", "Our list of phases has no other structure of this formula, so none was compared.", "In a crystal of molecules, the gap in r²SCAN+rVV10 was typically 35 to 45% narrower than by G₀W₀ in our tests."], "values": {"formation_energy_eV_per_atom": -0.152, "energy_above_hull_meV_per_atom": 237, "cohesive_energy_eV_per_atom": 4.64, "band_gap_eV": 3.71, "gap_is_direct": false, "least_direct_gap_eV": 3.75, "density_g_per_cm3": 1.48, "volume_Å3_per_atom": 8.31, "magnetic_order": "none", "covalent_groups_of_non_metals_per_formula_unit": {"C10H14N4O2": 1}, "dimensions_of_bonding": 0, "is_polar": true, "nearest_neighbours_Å": {"H–O": 1.0, "H–N": 1.02, "C–H": 1.08, "C–O": 1.25, "C–N": 1.36, "C–C": 1.39}, "neighbours": {"C1, C2, C5 and C10": "1 H at 1.08 Å and 2 C at 1.39 to 1.40 Å (C–C–C 120 to 122°)", "C3": "1 H at 1.10 Å, 2 N at 1.45 and 1.47 Å and 1 C at 1.51 Å", "C4 and C9": "3 H at 1.09 to 1.10 Å and 1 N at 1.45 Å", "C6": "1 O at 1.35 Å and 2 C at 1.40 and 1.41 Å", "C7": "1 O at 1.25 Å and 2 N at 1.36 Å", "C8": "3 C (1 at 1.39, 1 at 1.41 and 1 at 1.51 Å)", "H1, H2, H3, H5, H6, H7, H9, H10, H12, H13 and H14": "1 C at 1.08 to 1.10 Å", "H4 and H8": "1 N at 1.02 Å, facing 1 O at 2.02 to 2.04 Å (N–H···O 146 to 147°)", "H11": "1 O at 1.00 Å, facing 1 N at 1.76 Å (O–H···N 146°)", "O1": "1 C at 1.25 Å", "O2": "1 H at 1.00 Å and 1 C at 1.35 Å", "N1 and N2": "1 H at 1.02 Å, 1 N at 1.42 to 1.43 Å and 1 C at 1.45 to 1.47 Å (N–N–C 109 to 110°)", "N3 and N4": "2 C at 1.36 to 1.45 Å and 1 N at 1.42 to 1.43 Å"}, "lowest_mixture_of_other_formulas": [{"formula": "C", "share_of_atoms": 0.317}, {"formula": "NH3", "space_group": "P2_13", "share_of_atoms": 0.267, "formation_energy_eV_per_atom": -0.365, "structure_is_from": "the Materials Project"}, {"formula": "NH3·H2O", "space_group": "Pbca", "share_of_atoms": 0.233, "formation_energy_eV_per_atom": -0.675}, {"formula": "NH4CH2O2N", "space_group": "Ibam", "share_of_atoms": 0.183, "formation_energy_eV_per_atom": -0.731, "structure_is_from": "the Materials Project"}], "energy_above_that_mixture_meV_per_atom": 237}, "structure": {"cell": {"a": 5.197, "b": 22.596, "c": 8.751, "beta": 103.91}, "sites": [["C", "4a", 0, 0.0269, 0], ["C", "4a", -0.0099, 0.1005, 0.8], ["C", "4a", 0.093, 0.3701, 0.6387], ["C", "4a", 0.2011, 0.2593, 0.1067], ["C", "4a", 0.2281, 0.0528, 0.0913], ["C", "4a", 0.2194, 0.1267, 0.8918], ["C", "4a", 0.301, 0.1831, 0.3094], ["C", "4a", 0.3415, 0.1026, 0.0401], ["C", "4a", 0.3602, 0.098, 0.4817], ["C", "4a", 0.3816, 0.4491, 0.3537], ["H", "4a", 0.0416, 0.2383, 0.0185], ["H", "4a", 0.1154, 0.2866, 0.184], ["H", "4a", 0.1818, 0.074, 0.4216], ["H", "4a", 0.2564, 0.2883, 0.6864], ["H", "4a", 0.2652, 0.3833, 0.595], ["H", "4a", 0.2034, 0.4692, 0.2822], ["H", "4a", 0.319, 0.2865, 0.0466], ["H", "4a", 0.3271, 0.3701, 0.8549], ["H", "4a", 0.3221, 0.034, 0.205], ["H", "4a", 0.3201, 0.1234, 0.5793], ["H", "4a", 0.4452, 0.1941, 0.9211], ["H", "4a", 0.4158, 0.4883, 0.043], ["H", "4a", 0.3995, 0.3796, 0.1872], ["H", "4a", 0.5149, 0.0656, 0.5265], ["O", "4a", 0.0947, 0.1956, 0.3518], ["O", "4a", 0.3166, 0.1747, 0.8322], ["N", "4a", 0.0784, 0.3052, 0.626], ["N", "4a", 0.1481, 0.3886, 0.8024], ["N", "4a", 0.3795, 0.2159, 0.1982], ["N", "4a", 0.4571, 0.1368, 0.3758]], "relaxed_in": "r²SCAN+rVV10", "before_relaxation": {"source": "a measured one from the Crystallography Open Database", "space_group": "Cc", "cell": {"a": 5.312, "b": 23.048, "c": 9.124, "beta": 103.28}, "sites": [["C", "4a", 0, 0.0281, 0], ["C", "4a", 0.0021, 0.0991, 0.8068], ["C", "4a", 0.0782, 0.3687, 0.6369], ["C", "4a", 0.188, 0.2588, 0.1047], ["C", "4a", 0.2195, 0.0544, 0.0885], ["C", "4a", 0.2215, 0.1257, 0.8945], ["C", "4a", 0.2835, 0.1839, 0.3017], ["C", "4a", 0.3349, 0.1031, 0.04], ["C", "4a", 0.3536, 0.1016, 0.4754], ["C", "4a", 0.3908, 0.4491, 0.359], ["H", "4a", 0.0545, 0.2397, 0.0319], ["H", "4a", 0.1111, 0.2816, 0.1709], ["H", "4a", 0.2056, 0.0793, 0.4262], ["H", "4a", 0.2331, 0.2884, 0.6743], ["H", "4a", 0.2337, 0.3792, 0.6041], ["H", "4a", 0.2434, 0.4661, 0.2994], ["H", "4a", 0.2855, 0.2836, 0.0537], ["H", "4a", 0.2894, 0.3711, 0.8363], ["H", "4a", 0.2916, 0.039, 0.183], ["H", "4a", 0.3089, 0.1254, 0.552], ["H", "4a", 0.4173, 0.1862, 0.8942], ["H", "4a", 0.4278, 0.4957, 0.0352], ["H", "4a", 0.4288, 0.3862, 0.2116], ["H", "4a", 0.4918, 0.0758, 0.5205], ["O", "4a", 0.0828, 0.1969, 0.3442], ["O", "4a", 0.32, 0.1725, 0.8336], ["N", "4a", 0.0619, 0.3049, 0.6239], ["N", "4a", 0.1276, 0.3873, 0.7944], ["N", "4a", 0.3587, 0.2157, 0.1918], ["N", "4a", 0.4366, 0.1385, 0.3649]]}}, "measured": ["Measured at 200 K: a = 5.312 Å, b = 23.048 Å, c = 9.124 Å and β = 103.28° (Oms et al., New Journal of Chemistry, 2009; COD 7051700). The relaxed volume is 8.2% smaller. In the measured cell, the relaxed fractional coordinates put every atom but H within 0.13 Å of its measured place, and every H within 0.32 Å. A measured place of H is often rough, above all where it was found with X-rays, which hardly see H and put it too near the atom that it is bonded to."], "notes_on_the_results": {"notes": ["DFT reaches this structure both by itself and after a learned potential has taken the relaxation's first steps. No distortion of lower symmetry was looked for, except any that an order of spins or orbitals brings, so the crystal may be unstable against one.", "Its volume ends 8% smaller than in the measured structure from which it began. The calculation leaves out thermal and zero-point expansion.", "The strongest bonds, judged by their lengths, form separate C₁₀H₁₄O₂N₄ groups, and the shortest contact between those is H–O at 2.02 Å. Between atoms other than H it is O–N at 2.93 Å.", "No moments survive from a start with parallel spins.", "The band gap is indirect, from a point near k = (0.47, 0.92, −0.39) to the zone-boundary point k = (0.5, 0.5, 0). The least direct gap lies at the zone-boundary point k = (0.5, 0.5, 0). Here k is in the reciprocal axes of the conventional cell."]}, "run_times": {"relaxation_and_ground_state": ["The learned potential PET-MAD, first guess at the structure, which DFT may not use (60 atoms): 49 s on 4 vCPUs (AMD EPYC).", "r²SCAN+rVV10 single point, 2 runs (60 atoms, spin-polarised): 10 s (20 k-points) and 17 s (24 k-points) on 16 vCPUs (AMD EPYC).", "r²SCAN+rVV10 relaxation, 4 runs (60 atoms): from 17 s (15 k-points, 13 steps) to 46 s (20 k-points, 14 steps) on 16 vCPUs (AMD EPYC), summing to 1.8 min.", "r²SCAN+rVV10 single point with band energies, 3 runs (60 atoms, 20 k-points): from 20 s (bands at 34 k-points) to 42 s (bands at 62 k-points) on 16 vCPUs, summing to 95 s.", "Together these used 65 vCPU-minutes."]}}